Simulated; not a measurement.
{"formula": "NaSbBr4", "space_group": "C2", "property": "relaxed structure and formation energy", "method": {"name": "r²SCAN+rVV10", "program": "dft", "known_error": "On layered crystals in our tests, it missed measured formation enthalpies by 0.08 eV per atom and volumes by 1.9% on average. Its competing phases and elements may have used any of our builds. Put on one zero, their energies agreed within 0.13 meV per atom in nine of ten, but about one magnetic run in fifty ended in another state."}, "notes": ["The values with spin–orbit coupling rest on a further run, with no atom moved. All the others leave it out.", "The hull is built from a list of measured and predicted phases of these elements, in the same method. Most of those were relaxed by a learned potential and then loosely by DFT, which in a few left the potential's cell as it was.", "A label such as Br1 counts that element's sites, in the structure's order.", "The formation energy is relative to bcc Na, rhombohedral Sb and solid Br₂.", "The gap of a halide in r²SCAN+rVV10 is typically 25 to 35% too narrow, by our tests.", "With spin–orbit coupling a gap in r²SCAN+rVV10 is usually too narrow, so it needn't be nearer the real one than the gap without."], "structure": {"cell": {"a": 12.692, "b": 4.198, "c": 7.243, "beta": 99.87}, "sites": [["Na", "2a", 0, 0, 0], ["Sb", "2b", 0, 0.4905, 0.5], ["Br", "4c", 0.1243, 0.4975, 0.8554], ["Br", "4c", 0.1312, 0.0674, 0.3837]], "relaxed_in": "r²SCAN+rVV10", "before_relaxation": {"source": "a calculated one from the Alexandria database", "space_group": "C2", "cell": {"a": 14.074, "b": 4.264, "c": 7.529, "beta": 95.31}, "sites": [["Na", "2a", 0, 0, 0], ["Sb", "2b", 0, 0.4833, 0.5], ["Br", "4c", 0.108, 0.4973, 0.831], ["Br", "4c", 0.1183, 0.0471, 0.3745]]}}, "values": {"formation_energy_eV_per_atom": -1.014, "energy_above_hull_meV_per_atom": 28, "cohesive_energy_eV_per_atom": 2.66, "band_gap_eV": 2.4, "gap_is_direct": false, "least_direct_gap_eV": 2.57, "density_g_per_cm3": 4.06, "volume_Å3_per_atom": 31.68, "magnetic_order": "none", "formation_energy_with_spin_orbit_eV_per_atom": -1.007, "band_gap_with_spin_orbit_eV": 2.27, "least_direct_gap_with_spin_orbit_eV": 2.42, "dimensions_of_bonding": 2, "is_polar": true, "nearest_neighbours_Å": {"Sb–Br": 2.67, "Na–Br": 2.92}, "neighbours": {"Na": "6 Br (2 at 2.92, 2 at 2.93 and 2 at 3.00 Å) [NaBr₆ octahedron, angles 81 to 99°]", "Sb": "6 Br (2 at 2.67, 2 at 2.78 and 2 at 3.14 Å)", "Br1": "1 Sb at 2.78 Å and 2 Na at 2.92 and 2.93 Å", "Br2": "2 Sb at 2.67 and 3.14 Å and 1 Na at 3.00 Å"}, "lowest_mixture_of_other_formulas": [{"formula": "SbBr3", "space_group": "Pnma", "share_of_atoms": 0.667, "formation_energy_eV_per_atom": -0.663, "structure_is_from": "the Materials Project"}, {"formula": "NaBr", "space_group": "Fm-3m", "share_of_atoms": 0.333, "formation_energy_eV_per_atom": -1.8, "structure_is_from": "the Materials Project"}], "energy_above_that_mixture_meV_per_atom": 28}, "notes_on_the_results": {"notes": ["DFT reaches this structure both by itself and after a learned potential has taken the relaxation's first steps. No distortion of lower symmetry was looked for, except any that an order of spins or orbitals brings, so the crystal may be unstable against one.", "Through its 6 Br, Na shares edges with 2 Na and 4 Sb. Through its 6 Br, Sb shares edges with 4 Na and 2 Sb.", "The strongest bonds, judged by their lengths, form layers, and the shortest contact between those is Br–Br at 3.82 Å.", "Another structure of this formula, one from Alexandria in space group C2/c, lies 8 meV per atom below the crystal. That structure has a formation energy of −1.023 eV per atom and 31.8 Å³ per atom, and is listed with 12 atoms in its primitive cell. On its own mesh of k-points, that structure's gap is 3.0 eV in r²SCAN+rVV10.", "No moments survive from a start with parallel spins.", "The band gap is indirect, from the zone-boundary point k = (0.5, 0.5, 0) to a point near k = (0.37, 0, 0). The least direct gap lies at a point near k = (0.64, 0, 0.16). Here k is in the reciprocal axes of the conventional cell."]}, "run_times": {"relaxation_and_ground_state": ["The learned potential PET-MAD, first guess at the structure, which DFT may not use (6 atoms): 16 s on 4 vCPUs (AMD EPYC).", "r²SCAN+rVV10 single point, 3 runs (6 atoms): from 6 s (36 k-points) to 15 s (48 k-points, spin-polarised) on 4 vCPUs (Intel Xeon), summing to 36 s.", "r²SCAN+rVV10 relaxation, 3 runs (6 atoms): from 14 s (24 k-points, 9 steps) to 23 s (60 k-points, 10 steps) on 4 vCPUs (Intel Xeon), summing to 56 s.", "r²SCAN+rVV10 relaxation (6 atoms, 200 k-points, 2 steps): 8 s on 16 vCPUs (Intel Xeon).", "r²SCAN+rVV10 single point with band energies, 3 runs (6 atoms, 60 k-points): from 9 s (bands at 22 k-points) to 15 s (bands at 104 k-points) on 4 vCPUs (Intel Xeon), summing to 35 s.", "r²SCAN+rVV10+SOC single point with band energies, 2 runs (6 atoms, 36 k-points): 5 s (bands at 14 k-points) and 9 s (with a search for the band edges over many further k-points) on 16 vCPUs (Intel Xeon).", "Together these used 15 vCPU-minutes."]}}